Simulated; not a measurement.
{"formula": "Sr3CaHf4O12", "space_group": "Pm", "property": "point defect", "of": {"defect": "Ca on Sr's site", "site": ["Sr", "1a", 0.4846, 0, 0.507]}, "method": {"name": "r²SCAN supercell at one k-point, searched from several starting structures in PBEsol, corrected for its size, and set against HSE06's band edges", "program": "VASP 6.6.1, with our DFT code for the band edges and the permittivity, and pydefect 0.10.1 for the correction"}, "notes": ["O₂ is taken as no richer than at 1000 K and 1 bar, and all else is at 0 K.", "An electron that might trap itself beside it wasn't sought. This Ca has no valence electron left to give once the defect's charge is 0, so at +2 the further holes are on the host's atoms. Only the nearest neighbours are listed, so longer bonds may be left out. HSE06 often makes so wide a gap too narrow, by a few tenths of an eV or, in the widest, by over 2 eV, so levels may lie further from one edge or both than is given, and one just inside the true gap may be missed. The edges' error also passes into the formation energies of charged states, and of those with a shallow or localised carrier.", "The remaining notes are on the crystal's structure and ground state.", "The gap in r²SCAN is typically 20 to 30% too narrow, by our tests."], "caution": "Some of these results are doubtful; see the notes after them.", "structure": {"cell": {"a": 5.718, "b": 8.121, "c": 5.782, "beta": 90.16}, "sites": [["Sr", "1a", 0, 0, 0], ["Sr", "1a", 0.4846, 0, 0.507], ["Sr", "1b", 0.4981, 0.5, 0.4436], ["Ca", "1b", 0.9856, 0.5, 0.9306], ["Hf", "2c", 0.4928, 0.2525, 0.9738], ["Hf", "2c", 0.9938, 0.2519, 0.4712], ["O", "1a", 0.5635, 0, 0.9655], ["O", "1a", 0.9202, 0, 0.4485], ["O", "1b", 0.0655, 0.5, 0.5124], ["O", "1b", 0.3994, 0.5, 0.9856], ["O", "2c", 0.2092, 0.2093, 0.757], ["O", "2c", 0.2846, 0.2158, 0.2631], ["O", "2c", 0.7085, 0.2872, 0.6882], ["O", "2c", 0.7877, 0.3009, 0.1794]], "relaxed_in": "r²SCAN", "starting_structure": "a calculated one from the Materials Project"}, "values": {"host_band_gap_eV": 5.91, "stable_charges": [0], "further_charges_may_be_stable": true, "transition_levels": [], "formation_energy_with_fermi_level_at_valence_band_top_eV": {"0": 0.15}, "formation_energy_with_fermi_level_in_mid_gap_eV": 0.15, "growth_for_these_energies": {"favours_the_defect": "most", "chemical_potentials_from_elements_at_0_K_eV": {"Ca": -5.76, "Sr": -5.75}, "in_equilibrium_with": ["the phases into which the crystal would decompose, in its place", "solid CaHfO₃ from the Materials Project", "solid SrHfO₃ from the Materials Project"]}}, "ground_state": {"method": "r²SCAN", "program": "our DFT code", "energy_above_hull_meV_per_atom": 8, "magnetic_order": "none"}, "notes_on_the_results": {"notes": ["Charges from +2 to −2 were calculated, in a supercell of 80 atoms whose images lie 11.4 Å apart. There, at one mean-value k-point, away from Γ, VASP relaxed 19 defect structures with PBEsol, and then, with r²SCAN, the best at each charge that the defect held. A relaxation stops, often at its first step in the second functional, once it is predicted to gain under 4 meV more in the first or 8 meV in the second, and that gain is counted. One that runs out of steps may have up to 50 meV left. The size correction (after Kumagai and Oba) uses a static permittivity of 26 to 33 by axis. Of three sites it is on the one that is lowest at a charge of 0, by 0.02 and 0.02 eV in PBEsol. Its other charges were started only there, and on another site its levels may differ.", "Aligned by the mean electrostatic potential, HSE06's valence-band top lies 0.75 eV below r²SCAN's, and its conduction-band bottom 0.29 eV above r²SCAN's, whose gap is 4.87 eV with the supercell's settings. These values leave out spin–orbit coupling, which narrows the ground state's gap by 0.09 eV. Unless it is said below, a deep level stays put while those edges move, so its depth changes by that edge's shift.", "The charges' crossing (+2/0) lies 0.43 eV above the valence-band top.", "At a charge of 0, it has 8 O at 2.45 to 2.87 Å, where Sr had 8 O at 2.51 to 2.86 Å. At a charge of +2, it has 8 O at 2.31 to 2.81 Å, where Sr had 8 O at 2.51 to 2.86 Å (of which 1 O is now 3.10 Å away), and lies 0.4 Å off the site, and one O atom has moved 1.1 Å off its site, and two O have formed a bond of 1.53 Å. At a charge of +1 the defect has the localised hole. 64% of its orbital is on one O, with 18% in all on two more O nearby. The first O's 2 bonds to Hf, of 2.09 Å, lengthen by 0.11 Å, its 3 bonds to Sr, of 2.52 to 3.23 Å, change by between −0.07 and +0.05 Å, and its bond to Ca, of 2.60 Å, lengthens by 0.17 Å.", "These energies put the crystal 8 meV per atom above its competing phases of other formulas, which is within the functional's error, so it is taken as level with them, which narrows the chemical potentials' range or fixes them.", "The following capture's numbers are only for information, and aren't settled, since the energy of one of its two charges isn't. At a charge of +1 the defect can capture an electron from the conduction-band bottom, which frees 5.28 eV. The atoms then move, by 2.8 amu^½ Å in mass-weighted distance, and give 1.03 eV to phonons, so the emission peaks at 4.25 eV. Of that relaxation, 0.36 eV is the correction for the cell's size, mostly for the ions' polarisation beyond it. The motion and its forces are only those within the cell. By the forces that set off that motion, the phonons' mean energy is 50 meV, and so the Huang–Rhys factor is 21. That makes the band 0.53 eV wide at half its height in the cold, and 0.62 eV at 300 K. The two states' parabolas cross 4.4 eV up, which is the classical barrier to capture without light. Any error in HSE06's gap passes into these energies.", "A hole traps itself beside it by 0.63 eV, and in the perfect crystal by 0.63 eV, so the defect hardly binds it, and the energy and levels at a charge of +1 aren't counted. Whether a charge more positive than 0 is stable isn't known, since that turns on an energy that this method can't give.", "These numbers aren't settled, and are only for information. With the Fermi level at the valence-band top, the formation energy came out at −0.72 eV at a charge of +2 and −0.48 eV at +1. A localised carrier's energy is from an orbital of the distorted cell without it, and moves with its band edge from r²SCAN to HSE06. Counted from the valence-band top, the runs put the level (+2/+1) at 0.24 eV and the level (+1/0) at 0.63 eV."], "on_the_method": {"known_error": "This sort of defect wasn't checked systematically, but donors' levels deeper than 0.1 eV were 0.4 eV from measured ones on average, and anion vacancies' 0.6 eV; formation energies were 0.5 eV off for Schottky and Frenkel pairs, nearly all in halides, and a like calculation of neutral oxygen vacancies was 0.8 eV off."}}, "run_times": {"this_property": ["Our DFT code, r²SCAN single point (20 atoms, 36 k-points): 29 s on 4 vCPUs (Intel Xeon).", "Our DFT code, HSE06 single point with band energies (20 atoms, 24 k-points, bands at 1 k-point): 89 s on 16 vCPUs (Intel Xeon).", "Our DFT code, r²SCAN single point with band energies (20 atoms, 64 k-points, bands at 4 k-points): 43 s on 4 vCPUs (Intel Xeon).", "Our DFT code, r²SCAN DFPT Γ-point phonons, permittivity and Born charges with their ground state (20 atoms, 36 k-points, further k-points of its own for the field's response): 1.8 min on 16 vCPUs (Intel Xeon).", "pydefect, finite-size charge corrections, 23 runs: 1 to 3 s each on 4 vCPUs (AMD EPYC), summing to 45 s.", "Its runs, timed or not, include those on the perfect crystal, and any on an element, but not those behind its hull of competing phases."]}}